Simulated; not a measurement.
{"formula": "LiGaO2", "space_group": "Pna2_1", "property": "the elastic constants, and the bulk, shear and Young's moduli", "method": {"name": "small strains, starting from the crystal as relaxed in PBE", "program": "our DFT code", "run_in": "PBE", "as_run": ["Our DFT code strained the relaxed crystal, in PBE."], "in_general": "The cell is strained slightly along each independent direction, its atoms are relaxed, and the elastic constants are read from the stresses, in the ground state's own method and magnetic order. The moduli are Hill's means for a dense polycrystal at 0 K. They say how a perfect crystal gives at first, and nothing of when it yields or breaks. Our DFT code, VASP or ABINIT gives the forces and stresses, and our own scripts fit the constants to them. Outside our DFT code they also relax the atoms, and they correct VASP's stress for its cutoff."}, "notes": ["Our DFT code strained the relaxed crystal, in PBE."], "structure": {"cell": {"a": 5.46, "b": 6.433, "c": 5.084}, "sites": [["Li", "4a", 0.0825, 0.1245, 0], ["Ga", "4a", 0.0817, 0.6261, -0.004], ["O", "4a", 0.0699, 0.6136, 0.6268], ["O", "4a", 0.0919, 0.1371, 0.6058]], "relaxed_in": "PBE", "starting_structure": "a measured one from the Crystallography Open Database"}, "values": {"bulk_modulus_in_GPa": 85, "shear_modulus_in_GPa": 47, "Young's_modulus_in_GPa": 120}, "notes_on_the_results": {"notes": ["Elastic constants in GPa (atoms relaxed under strains of about 1%, x along a and y in the plane of a and b): C₁₁ = 165, C₁₂ = 63.9, C₁₃ = 48.0, C₂₂ = 136, C₂₃ = 48.1, C₃₃ = 151, C₄₄ = 48.8, C₅₅ = 41.1, C₆₆ = 50.8.", "A polycrystal, by Hill's mean: bulk modulus 85.4 GPa, shear modulus 47.2 GPa, Young's modulus 120 GPa, Poisson's ratio 0.27."]}, "run_times": {"this_calculation": ["Our DFT code, PBE relaxation in a fixed cell for the elastic constants, 6 runs (16 atoms, 96 k-points): from 14 s (6 steps) to 32 s (5 steps) on 16 vCPUs, summing to 2.0 min.", "Our DFT code, PBE relaxation in a fixed cell for the elastic constants (16 atoms, 96 k-points, 3 steps): 19 s on 4 vCPUs (AMD EPYC).", "Together these used 34 vCPU-minutes."]}}